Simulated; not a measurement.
{"formula": "C10H16Cl2N4O3", "space_group": "P-1", "property": "relaxed structure and formation energy", "method": {"name": "r²SCAN+rVV10", "program": "dft", "known_error": "On molecular and organic crystals with hydrogen in our tests, none with a Hubbard U, it put 14 formation energies 0.1 eV per atom below their measured enthalpies, and made volumes 5% too small, on average. Its competing phases and elements may have used any of our builds. Put on one zero, their energies agreed within 0.13 meV per atom in nine of ten, but about one magnetic run in fifty ended in another state."}, "notes": ["The hull is built from a list of measured and predicted phases of these elements, in the same method. Most of those were relaxed by a learned potential and then loosely by DFT, which in a few left the potential's cell as it was.", "The formation energy leaves out zero-point energy, which matters with so much hydrogen, and in our tests those of compounds rich in N–H bonds lay 0.06 to 0.19 eV per atom below their measured enthalpies.", "The cohesive energy is relative to free atoms, and not to free molecules.", "An organic compound can lie far above the hull and still keep, since its bonds change only over high barriers.", "The groups are judged by their atoms' distances, and leave out bonds to metals.", "A label such as C1 counts that element's sites, in the structure's order.", "The formation energy is relative to graphite, H₂ molecules, O₂ molecules, N₂ molecules and Cl₂ molecules.", "Our list of phases has no other structure of this formula, so none was compared.", "In a crystal of molecules, the gap in r²SCAN+rVV10 was typically 35 to 45% narrower than by G₀W₀ in our tests."], "values": {"formation_energy_eV_per_atom": -0.275, "energy_above_hull_meV_per_atom": 289, "cohesive_energy_eV_per_atom": 4.41, "band_gap_eV": 2.77, "gap_is_direct": true, "least_direct_gap_eV": 2.77, "density_g_per_cm3": 1.51, "volume_Å3_per_atom": 9.75, "magnetic_order": "none", "covalent_groups_of_non_metals_per_formula_unit": {"CH4O": 2, "C8H8Cl2N4O": 1}, "dimensions_of_bonding": 0, "is_polar": false, "nearest_neighbours_Å": {"H–O": 0.99, "H–N": 1.01, "C–H": 1.08, "C–N": 1.29, "C–O": 1.31, "C–C": 1.38, "C–Cl": 1.74}, "neighbours": {"C1 and C5": "3 H at 1.09 to 1.10 Å and 1 O at 1.43 Å", "C2 and C9": "2 C at 1.38 to 1.42 Å (123 to 124° apart) and 1 Cl at 1.74 Å", "C3 and C10": "1 H at 1.08 Å and 2 C at 1.38 to 1.41 Å (C–C–C 120 to 121°)", "C4": "1 H at 1.09 Å, 1 N at 1.29 Å and 1 C at 1.44 Å (N–C–C 123°)", "C6": "3 C (1 at 1.41, 1 at 1.42 and 1 at 1.44 Å)", "C7": "3 N (1 at 1.32, 1 at 1.33 and 1 at 1.35 Å)", "C8": "1 O at 1.31 Å and 2 C at 1.41 Å", "H1 and H16": "1 O at 0.99 Å, facing 1 O at 1.64 to 1.66 Å (O–H···O 161 to 175°)", "H2, H3, H4, H5, H6, H7, H8, H11 and H15": "1 C at 1.08 to 1.10 Å", "H9 and H14": "1 N at 1.03 Å, facing 1 O at 1.79 to 1.86 Å (N–H···O 151 to 176°)", "H10": "1 N at 1.01 Å, facing 1 O at 2.02 Å (N–H···O 145°)", "H12": "1 N at 1.03 Å, facing 1 O at 1.74 Å (N–H···O 173°)", "H13": "1 N at 1.01 Å, facing 1 O at 2.45 Å (N–H···O 123°)", "O1 and O3": "1 H at 0.99 Å and 1 C at 1.43 Å", "O2": "1 C at 1.31 Å", "N1": "1 H at 1.03 Å, 1 C at 1.35 Å and 1 N at 1.35 Å (C–N–N 118°)", "N2 and N4": "2 H at 1.01 to 1.03 Å (119 to 121° apart) and 1 C at 1.32 to 1.33 Å", "N3": "1 C at 1.29 Å and 1 N at 1.35 Å (C–N–N 116°)", "Cl1 and Cl2": "1 C at 1.74 Å"}, "lowest_mixture_of_other_formulas": [{"formula": "NH4Cl", "space_group": "P-43m", "share_of_atoms": 0.343, "formation_energy_eV_per_atom": -0.706, "structure_is_from": "the Materials Project"}, {"formula": "C", "share_of_atoms": 0.257}, {"formula": "(NH4)2CO3·H2O", "space_group": "Pnma", "share_of_atoms": 0.243, "formation_energy_eV_per_atom": -0.855, "structure_is_from": "OQMD"}, {"formula": "NH4CH2O2N", "space_group": "Ibam", "share_of_atoms": 0.157, "formation_energy_eV_per_atom": -0.731, "structure_is_from": "the Materials Project"}], "energy_above_that_mixture_meV_per_atom": 289}, "structure": {"cell": {"a": 6.859, "b": 9.894, "c": 11.47, "alpha": 110.65, "beta": 95.8, "gamma": 106.14}, "sites": [["C", "2i", 0.0611, 0.4251, 0.3377], ["C", "2i", 0.2233, 0.1113, 0.6603], ["C", "2i", 0.2385, 0.25, 0.7537], ["C", "2i", 0.2499, 0.9436, 0.4475], ["C", "2i", 0.2528, 0.1592, 0.0804], ["C", "2i", 0.2813, 0.0944, 0.5423], ["C", "2i", 0.2963, 0.7425, 0.1412], ["C", "2i", 0.3172, 0.3871, 0.7357], ["C", "2i", 0.3685, 0.2351, 0.5305], ["C", "2i", 0.3858, 0.3756, 0.6219], ["H", "2i", 0.0918, 0.5304, 0.791], ["H", "2i", 0.1312, 0.525, 0.4285], ["H", "2i", 0.0949, 0.6384, 0.6587], ["H", "2i", 0.1562, 0.3514, 0.3256], ["H", "2i", 0.1705, 0.1145, 0.1431], ["H", "2i", 0.1897, 0.2537, 0.8413], ["H", "2i", 0.194, 0.0734, 0.9822], ["H", "2i", 0.1868, 0.8477, 0.4747], ["H", "2i", 0.188, 0.6796, 0.2802], ["H", "2i", 0.204, 0.5172, 0.1019], ["H", "2i", 0.2196, 0.263, 0.0861], ["H", "2i", 0.2922, 0.5645, 0.9766], ["H", "2i", 0.4039, 0.9649, 0.1711], ["H", "2i", 0.4214, 0.8397, 0.0223], ["H", "2i", 0.4518, 0.4791, 0.6063], ["H", "2i", 0.4599, 0.6973, 0.8424], ["O", "2i", 0.0522, 0.4713, 0.2332], ["O", "2i", 0.3251, 0.5196, 0.8202], ["O", "2i", 0.4708, 0.1899, 0.1169], ["N", "2i", 0.2522, 0.7721, 0.2579], ["N", "2i", 0.2607, 0.5967, 0.0664], ["N", "2i", 0.2909, 0.9199, 0.3365], ["N", "2i", 0.3684, 0.8567, 0.1053], ["Cl", "2i", 0.1274, 0.95, 0.694], ["Cl", "2i", 0.4669, 0.2407, 0.3976]], "relaxed_in": "r²SCAN+rVV10", "before_relaxation": {"source": "a measured one from the Crystallography Open Database", "space_group": "P-1", "cell": {"a": 7.025, "b": 10.068, "c": 11.758, "alpha": 112.34, "beta": 93.96, "gamma": 107.43}, "sites": [["C", "2i", 0.0498, 0.4265, 0.3339], ["C", "2i", 0.22, 0.1132, 0.658], ["C", "2i", 0.2325, 0.2517, 0.7521], ["C", "2i", 0.2553, 0.9459, 0.4477], ["C", "2i", 0.257, 0.1542, 0.0776], ["C", "2i", 0.2822, 0.0979, 0.5435], ["C", "2i", 0.3046, 0.7437, 0.1452], ["C", "2i", 0.3114, 0.3883, 0.7376], ["C", "2i", 0.3669, 0.2384, 0.5343], ["C", "2i", 0.3818, 0.3782, 0.6263], ["H", "2i", 0.0648, 0.5313, 0.7911], ["H", "2i", 0.0804, 0.5154, 0.4147], ["H", "2i", 0.0855, 0.6478, 0.6778], ["H", "2i", 0.1524, 0.3783, 0.333], ["H", "2i", 0.1854, 0.1259, 0.1383], ["H", "2i", 0.1872, 0.2542, 0.8269], ["H", "2i", 0.2032, 0.0692, 0.9938], ["H", "2i", 0.2036, 0.8598, 0.4666], ["H", "2i", 0.2116, 0.6988, 0.2833], ["H", "2i", 0.221, 0.5254, 0.0943], ["H", "2i", 0.2362, 0.2456, 0.0761], ["H", "2i", 0.2949, 0.5745, 0.9927], ["H", "2i", 0.3984, 0.9523, 0.1651], ["H", "2i", 0.4043, 0.8381, 0.0366], ["H", "2i", 0.4403, 0.469, 0.6146], ["H", "2i", 0.4687, 0.7184, 0.8515], ["O", "2i", 0.0532, 0.4749, 0.2354], ["O", "2i", 0.3178, 0.5213, 0.8231], ["O", "2i", 0.4696, 0.1862, 0.1136], ["N", "2i", 0.2616, 0.7732, 0.2598], ["N", "2i", 0.2696, 0.5981, 0.0688], ["N", "2i", 0.2983, 0.9235, 0.3393], ["N", "2i", 0.3772, 0.8573, 0.1119], ["Cl", "2i", 0.1208, 0.9512, 0.6874], ["Cl", "2i", 0.4649, 0.2455, 0.4034]]}}, "measured": ["Measured at 90 K: a = 7.025 Å, b = 10.068 Å, c = 11.758 Å, α = 112.34°, β = 93.96° and γ = 107.43° (Gutierrez et al., Acta Crystallographica C, 2011; COD 2018204). The relaxed volume is 5.0% smaller. In the measured cell, the relaxed fractional coordinates put every atom but H within 0.10 Å of its measured place, and every H within 0.35 Å. A measured place of H is often rough, above all where it was found with X-rays, which hardly see H and put it too near the atom that it is bonded to."], "notes_on_the_results": {"notes": ["DFT reaches this structure both by itself and after a learned potential has taken the relaxation's first steps. No distortion of lower symmetry was looked for, except any that an order of spins or orbitals brings, so the crystal may be unstable against one.", "The strongest bonds, judged by their lengths, form separate C₈H₈ON₄Cl₂ and CH₄O groups, and the shortest contact between those is H–O at 1.64 Å. Between atoms other than H it is O–O at 2.61 Å.", "No moments survive from a start with parallel spins.", "The band gap is direct, at the zone-boundary point k = (0, 0.5, −0.5). Here k is in the reciprocal axes of the conventional cell."]}, "run_times": {"relaxation_and_ground_state": ["The learned potential PET-MAD, first guess at the structure, which DFT may not use (70 atoms): 60 s on 4 vCPUs (AMD EPYC).", "r²SCAN+rVV10 single point, 2 runs (70 atoms, 18 k-points, spin-polarised): 31 to 36 s each on 16 vCPUs (Intel Xeon).", "r²SCAN+rVV10 relaxation, 5 runs (70 atoms): from 16 s (18 k-points, 2 steps) to 70 s (18 k-points, 22 steps) on 16 vCPUs (Intel Xeon), summing to 3.0 min.", "r²SCAN+rVV10 single point with band energies, 2 runs (70 atoms, 18 k-points): 23 s (bands at 31 k-points) and 68 s (bands at 81 k-points) on 16 vCPUs (Intel Xeon).", "Together these used 94 vCPU-minutes."]}}